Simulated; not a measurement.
{"formula": "CuAu6In3", "space_group": "R-3", "property": "Mössbauer parameters", "of": {"nucleus": "197Au"}, "method": {"name": "r²SCAN", "program": "dft", "known_error": "Those of linear gold(I) were 11 to 38% too small, and those of square-planar gold(III) up to 1.9 mm/s off, most of all where the measured one is near zero."}, "notes": ["Spin–orbit coupling is left out, which can move the gradients at and beside Au and In. In our tests it moved some heavy elements' by next to nothing, and Bi's in Bi₂Se₃ by over half.", "Where the asymmetry is near 1, the signs and Vzz's axis say little."], "structure": {"cell": {"a": 11.897, "c": 9.255}, "sites": [["Cu", "3a", 0, 0, 0], ["Cu", "3b", 0, 0, 0.5], ["Au", "18f", 0.0501, 0.228, 0.0871], ["Au", "18f", 0.0602, 0.2337, 0.4162], ["In", "18f", 0.0544, 0.2217, 0.7425]], "relaxed_in": "r²SCAN", "starting_structure": "a calculated one from the Alexandria database"}, "values": {"sites": {"Au1": {"isomer_shift_mm_per_s": null, "quadrupole_splitting_mm_per_s": 1.16, "Vzz_1e21_V_per_m2": 9.78, "asymmetry": 0.88, "Vzz_axis": "at 77° to its shortest bond (to Cu)"}, "Au2": {"isomer_shift_mm_per_s": null, "quadrupole_splitting_mm_per_s": 1.03, "Vzz_1e21_V_per_m2": 9.34, "asymmetry": 0.46, "Vzz_axis": "at 73° to its shortest bond (to Cu)"}}}, "ground_state": {"method": "r²SCAN", "program": "dft", "energy_above_hull_meV_per_atom": 33, "magnetic_order": "none"}, "notes_on_the_results": {"notes": ["The parameters are for atoms at rest. Velocities are for the γ ray of 77.3 keV. The splitting has the sign of eQVzz, for the ground level's tabulated quadrupole moment Q of +547 mb (Stone, IAEA, INDC(NDS)-0833, 2021). A site's number counts its element's sites in the structure's order.", "At Au1 the isomer shift comes out as +1.55 mm/s.", "At Au2 the isomer shift comes out as +1.13 mm/s.", "By Löwdin's projections in the DFT code, Au1's d orbitals hold 9.70 electrons, and dxy + dx²−y² − (dxz + dyz)/2 − dz² is 0.00, with z along the axis of Vzz; Au2's d orbitals hold 9.71 electrons, and dxy + dx²−y² − (dxz + dyz)/2 − dz² is 0.00, with z along the axis of Vzz. These counts move charge from anions to cations, so they compare only between sites with like neighbours, and to about 0.03 electron. A positive imbalance makes Vzz more positive, but uneven p orbitals, which aren't counted, often outweigh it.", "The isomer shift is against a source in Pt, from the density at the nucleus by a straight line that is fitted to the measured shifts of 12 sites. It misses those by nearly a fifth of their range, so the shift isn't given as a value."]}, "run_times": {"this_property": ["r²SCAN single point with electric field gradients (20 atoms, 640 k-points): 71 s on 16 vCPUs (Intel Xeon).", "r²SCAN single point with electric field gradients on a coarser k-mesh as a check (20 atoms, 275 k-points): 3.4 min on 4 vCPUs (Intel Xeon).", "r²SCAN single point (20 atoms, 275 k-points): 1.7 min on 16 vCPUs (Intel Xeon).", "Together these used 60 vCPU-minutes."]}}